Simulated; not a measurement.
{"formula": "Bi2O2Se", "space_group": "I4/mmm", "property": "the electronic and static permittivities, Born charges and optical vibrations at Γ", "method": {"name": "the dielectric response, starting from the crystal as relaxed in r²SCAN", "program": "our DFT code", "run_in": "r²SCAN", "as_run": ["Our DFT code calculated the response to a field and the vibrations at Γ by perturbation theory in r²SCAN, for the relaxed crystal."], "by_quantity": ["birefringence: r²SCAN, of the electrons alone, at long wavelengths; in size", "refractive index: r²SCAN, of the electrons alone, at long wavelengths"], "in_general": "Perturbation theory gives the electronic permittivity and, except in most magnets, the Born charges. Where it can't take the ground state's functional, another stands in. Harmonic vibrations give the ions' part. Against measurements, r²SCAN's electronic permittivity was typically 5% off (HSE06's 2%), at worst 31% high or 66% low, and the top frequency 3%. Across 120 crystals, r²SCAN's static permittivity was typically 4% off below 20, and 21% above. Our DFT code gives the electrons' response and force constants. A repeat uses VASP. Our own scripts take slopes where runs give only forces or Berry phases, impose symmetry and sum rules, find the modes, and apply Gonze and Lee's formulas."}, "notes": ["Our DFT code calculated the response to a field and the vibrations at Γ by perturbation theory in r²SCAN, for the relaxed crystal."], "caution": "Some of these results are doubtful; see the notes after them.", "values": {"electronic_permittivity": 10.96, "static_permittivity": null, "refractive_index": 3.31, "birefringence": 0.414, "lowest_optical_vibration_at_Γ_in_cm⁻¹": 17, "highest_vibration_at_Γ_without_the_longitudinal_shift_in_cm⁻¹": 433, "highest_vibration_at_Γ_with_the_longitudinal_shift_in_cm⁻¹": 513}, "structure": {"cell": {"a": 3.893, "c": 12.287}, "sites": [["Bi", "4e", 0, 0, 0.3524], ["O", "4d", 0, 0.5, 0.25], ["Se", "2a", 0, 0, 0]], "relaxed_in": "r²SCAN", "starting_structure": "a calculated one from the Materials Project"}, "notes_on_the_results": {"notes": ["Electronic permittivity ε∞, with the ions held: 11.85 in the plane of a and b and 9.17 along c, with a mean of 10.96. Well below the gap and above the vibrations, the mean gives a refractive index of 3.310, and the birefringence is 0.414, with the lower index for a field along c.", "Born charges in e, as means over directions: Bi +5.91, O −3.96, Se −3.90 (principal values −4.27, −4.27 and −3.15).", "The static permittivity is too unsure to count as a result. A polar vibration, at 17 cm⁻¹, is too near zero to tell whether the crystal would distort, since for such a vibration a real frequency under 20 cm⁻¹ can't be told from an imaginary one. As calculated, the static permittivity would be 1502 in the plane of a and b and 165 along c, with a mean of 1056. The polar vibrations' mean frequency, weighted by what each adds and taken over inverse squares, is only roughly 18 cm⁻¹.", "Optical vibrations at Γ, without the longitudinal shift, in cm⁻¹: 17* (×2), 45*, 64 (×2), 165, 258* (×2), 364, 388*, 433 (×2). Those marked * are infrared-active. The lowest one's kinetic energy is 79% Se and 19% Bi, and the highest one's 100% O. With the field that a long polar wave brings, the highest frequency in any direction is 513 cm⁻¹, and that vibration's kinetic energy is 93% O."], "on_the_method": {"caveats": ["The static permittivity is too unsure to count as a result. A polar vibration, at 17 cm⁻¹, is too near zero to tell whether the crystal would distort, since for such a vibration a real frequency under 20 cm⁻¹ can't be told from an imaginary one."]}}, "run_times": {"this_calculation": ["Our DFT code, r²SCAN DFPT Γ-point phonons, permittivity and Born charges with their ground state (5 atoms, 147 k-points, 384-point k-mesh for the field's response in a reduced basis): 3.2 min on 4 vCPUs (AMD EPYC).", "Our DFT code, r²SCAN DFPT Γ-point phonons, permittivity and Born charges with their ground state (5 atoms, 800 k-points, 1,600-point k-mesh for the field's response in a reduced basis): 2.8 min on 16 vCPUs (AMD EPYC).", "Together these used 57 vCPU-minutes."]}}